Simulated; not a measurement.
{"material": "amorphous SiO₂/largely crystalline HfO₂ with an oxide layer of 50% Ga and 50% Lu", "family": "dipole layers between amorphous silica and largely crystalline hafnia", "design": {"dopant": "Ga", "codopant": "Lu", "share": 50}, "added_cations_1e14_per_cm2": {"Ga": 3.63, "Lu": 3.63}, "method": "Learned potentials made this structure. NEP89 quenched the two films, and PET-MAD relaxed them, and then, with every mass set to 25 u, melted the middle of the stack at 5000 K, held it at 3200 K for 4.5 ps, cooled it to 1400 K in 9 ps and then to 100 K, and relaxed it. r²SCAN at 500 eV (PAW, Γ point, dipole correction) then relaxed it for up to 12 steps, towards 0.12 eV/Å. Atoms tagged 0 stayed where the potentials put them, and those tagged 2 moved as one body. The undoped stacks' and crystalline oxides' values were calculated beforehand in the DFT code, with the same PAW files. A threshold shift is the vacuum step of a blank, which is the same stack with a layer of HfO₂, less this stack's.", "check_against_measurements": "This method missed its check: for six elements, differences between mean shifts were 0.32 V off, where 0.25 was allowed and predicting no change gives 0.44. That supports a large change's direction, and not its size. The other quantities are unchecked. No measured shift was compared for Ga. No measured shift was compared for Lu.", "limits": "There is no silicon channel, gate metal or fixed charge, and the layer was put at the interface by hand. The potentials have no explicit long-range electrostatics. PET-MAD's energies favour large dipoles more than r²SCAN's do, so it probably exaggerates differences between layers. The slab's free faces can set its gap. The melt's height is fixed by an assumed volume for each oxide, which the added thickness mostly repeats.", "note": "This is one small glass. Its step scatters from glass to glass by 0.6 to 1.2 V, depending on the layer, so only the mean of many is a prediction. A state's shares are as the DFT code divides it among the atoms, and another division would give other shares.", "zero_of_the_shifts": "The blank only adds HfO₂ to HfO₂, which should shift nothing, yet its vacuum step lies 0.26 ± 0.05 V from that of the stack with no layer, for an unknown cause. So the zero of these shifts is unsure by about that much, and those from the blank were mostly more negative than the measured ones.", "threshold_shift_of_all_cells_V": {"mean": 0.022, "standard_error": 0.071, "cells": 127, "mean_from_the_stack_with_no_layer": 0.288}, "r2SCAN": {"vacuum_step_hafnia_less_silica_eV": -2.668, "slab_gap_eV": 3.36, "highest_filled_state_shares": {"O": 0.93, "Si": 0.03, "Hf": 0.0, "Lu": 0.04, "Ga": 0.0}, "lowest_empty_state_shares": {"O": 0.41, "Si": 0.0, "Hf": 0.57, "Lu": 0.01, "Ga": 0.01}, "threshold_shift_V": 1.652, "largest_force_left_eV_per_angstrom": 0.097, "dopants": {"Ga": {"effective_coordination_number": 4.08, "oxygen_bond_angstrom": 1.859, "share_of_its_oxygens_on_Si": 0.64, "share_of_its_oxygens_on_Hf": 0.57}, "Lu": {"effective_coordination_number": 4.4, "oxygen_bond_angstrom": 2.173, "share_of_its_oxygens_on_Si": 0.62, "share_of_its_oxygens_on_Hf": 0.56}}, "Si_O_Si_bridges": 37, "oxygens_on_one_Si": 23, "O_O_bonds": 0}, "structure_from_the_learned_potentials": {"cell_angstrom": [10.5, 10.5, 29.0], "elements": "O Si O O O Si Si Si Si O O Si O O O O Si O O O O O O Si O Si O O O O O Si O O O O Si O O Si O O Si O Si Si O O O Si Si Si Si O Si Si O Si O O O Si Si O O O O O O O O O O Hf O O O Hf Hf Hf O O O Hf O O O O Hf Hf Hf Hf O Hf Hf O O O O O Hf Hf O O O Hf Hf Hf O O O O O O O Hf O O O O O O O Hf O O Hf Hf Hf O O Hf O O O O Hf O O O O O O Hf O O Lu O O O O O Ga O Ga Lu O Ga Lu Ga O O O Lu", "tags": "10011101111111000001100011010111011110101011100001010001110100000111000122221112212121111111212211222121222122221112111221121212211122112211221211111111111111111111", "positions_angstrom": [[5.952, 7.201, 11.587], [4.524, 10.298, 5.854], [1.972, 4.996, 6.4], [3.161, 10.466, 9.763], [8.424, 2.269, 14.314], [3.905, 3.409, 11.883], [3.104, 3.962, 6.97], [9.807, 0.174, 16.746], [6.187, 7.598, 13.135], [1.001, 8.265, 10.388], [7.289, 8.049, 17.765], [1.976, 7.324, 11.288], [3.648, 2.166, 10.913], [6.876, 0.863, 11.717], [4.598, 0.019, 7.492], [3.506, 0.895, 5.191], [0.924, 6.164, 6.865], [7.426, 4.479, 6.247], [9.435, 8.549, 8.564], [0.22, 2.113, 14.063], [8.624, 0.116, 9.821], [1.912, 10.171, 6.796], [0.801, 6.593, 8.434], [9.848, 1.529, 6.198], [1.904, 0.641, 12.137], [7.965, 6.817, 16.948], [3.828, 8.836, 5.63], [6.437, 9.211, 13.144], [4.62, 3.964, 6.303], [2.543, 3.531, 12.875], [4.618, 6.566, 9.429], [10.371, 7.511, 9.453], [3.237, 8.404, 8.149], [4.41, 0.012, 12.16], [7.349, 2.359, 9.599], [3.469, 8.009, 11.341], [3.241, 0.626, 11.218], [7.57, 10.186, 7.447], [9.202, 9.957, 12.947], [2.565, 8.672, 6.674], [1.437, 6.926, 12.751], [9.697, 3.078, 6.605], [5.88, 0.188, 12.776], [7.724, 7.085, 13.428], [4.854, 7.703, 10.536], [2.15, 1.126, 6.074], [9.974, 0.565, 7.511], [9.91, 5.659, 6.481], [6.497, 2.114, 6.834], [3.562, 5.399, 9.751], [7.138, 0.727, 6.264], [8.019, 1.359, 10.65], [8.919, 4.444, 6.953], [8.658, 4.427, 8.572], [4.135, 9.626, 8.777], [7.355, 3.982, 9.462], [5.323, 9.019, 9.696], [9.839, 3.432, 14.765], [6.092, 4.233, 8.449], [10.154, 9.907, 15.406], [2.488, 2.455, 6.97], [8.942, 10.105, 8.33], [6.124, 3.7, 6.906], [1.508, 7.546, 6.191], [8.492, 1.073, 5.419], [7.357, 4.653, 10.896], [9.186, 2.09, 11.488], [9.515, 6.648, 10.49], [3.309, 4.565, 8.435], [6.03, 0.002, 5.318], [0.724, 1.404, 5.341], [4.282, 4.628, 10.97], [3.627, 2.77, 21.991], [5.377, 3.886, 22.272], [0.131, 5.297, 21.791], [5.371, 5.257, 23.741], [2.015, 1.172, 19.216], [7.107, 5.013, 19.66], [7.225, 8.296, 19.698], [7.13, 1.304, 23.382], [7.128, 0.047, 21.8], [9.896, 4.621, 13.62], [1.876, 0.007, 23.754], [4.543, 2.796, 14.75], [7.125, 8.021, 21.983], [2.987, 3.021, 17.536], [4.588, 1.151, 19.104], [2.154, 6.563, 16.076], [2.241, 1.242, 17.061], [3.591, 2.794, 19.494], [10.166, 5.618, 19.686], [1.82, 4.794, 17.249], [3.616, 5.297, 21.791], [9.169, 2.82, 18.185], [8.881, 3.885, 22.275], [8.874, 5.26, 23.742], [8.909, 9.328, 20.164], [5.821, 6.586, 19.662], [8.883, 0.008, 23.752], [5.378, 0.008, 23.755], [5.375, 9.138, 22.282], [3.856, 6.134, 19.708], [3.624, 0.046, 21.798], [5.188, 4.054, 20.104], [0.13, 2.77, 21.993], [3.621, 6.548, 23.376], [1.878, 3.888, 22.279], [0.126, 10.487, 19.765], [0.129, 0.048, 21.794], [0.124, 8.022, 21.986], [5.381, 2.45, 23.802], [1.87, 7.701, 23.806], [8.89, 4.044, 20.138], [5.443, 9.192, 20.162], [2.925, 9.92, 17.399], [3.629, 1.301, 23.382], [3.71, 4.58, 15.193], [8.524, 6.696, 20.164], [6.14, 2.75, 15.934], [1.88, 2.45, 23.809], [5.376, 7.698, 23.804], [2.22, 4.183, 20.126], [7.217, 3.495, 18.265], [7.123, 6.551, 23.371], [9.013, 7.308, 15.868], [7.12, 5.296, 21.787], [3.635, 9.937, 19.467], [8.876, 9.138, 22.278], [0.13, 1.299, 23.382], [8.532, 5.704, 18.015], [8.947, 3.746, 16.156], [8.621, 8.839, 14.432], [7.132, 2.771, 21.988], [8.871, 7.7, 23.803], [10.432, 9.635, 17.895], [0.215, 4.114, 18.298], [1.874, 9.138, 22.279], [3.623, 8.021, 21.992], [1.782, 9.243, 20.155], [1.182, 6.408, 18.637], [1.874, 5.258, 23.753], [8.879, 2.451, 23.809], [0.302, 1.51, 16.944], [0.124, 6.552, 23.376], [8.447, 1.073, 17.04], [3.49, 7.871, 18.79], [1.666, 5.307, 14.007], [5.087, 3.236, 12.952], [2.906, 1.592, 15.056], [2.211, 5.913, 10.476], [3.771, 5.336, 17.942], [5.746, 1.021, 14.175], [7.177, 4.125, 16.517], [5.068, 7.151, 14.178], [1.883, 1.827, 13.477], [4.448, 6.353, 15.977], [7.427, 9.896, 15.463], [7.271, 1.215, 15.394], [1.653, 8.15, 17.54], [9.366, 1.216, 13.048], [0.852, 4.04, 15.596], [9.561, 1.559, 19.558], [6.643, 5.88, 16.357], [8.69, 5.661, 12.039]]}, "structure_after_r2SCAN": {"cell_angstrom": [10.5, 10.5, 29.0], "elements": "O Si O O O Si Si Si Si O O Si O O O O Si O O O O O O Si O Si O O O O O Si O O O O Si O O Si O O Si O Si Si O O O Si Si Si Si O Si Si O Si O O O Si Si O O O O O O O O O O Hf O O O Hf Hf Hf O O O Hf O O O O Hf Hf Hf Hf O Hf Hf O O O O O Hf Hf O O O Hf Hf Hf O O O O O O O Hf O O O O O O O Hf O O Hf Hf Hf O O Hf O O O O Hf O O O O O O Hf O O Lu O O O O O Ga O Ga Lu O Ga Lu Ga O O O Lu", "tags": "10011101111111000001100011010111011110101011100001010001110100000111000122221112212121111111212211222121222122221112111221121212211122112211221211111111111111111111", "positions_angstrom": [[6.084, 7.287, 11.568], [4.524, 10.298, 5.854], [1.972, 4.996, 6.4], [3.264, 10.474, 9.845], [8.805, 2.291, 14.294], [4.234, 3.392, 11.918], [3.104, 3.962, 6.97], [10.316, 0.136, 16.738], [6.548, 7.603, 13.073], [1.058, 8.26, 10.383], [7.835, 8.024, 17.806], [2.056, 7.335, 11.272], [4.025, 2.095, 11.015], [7.198, 0.926, 11.83], [4.598, 0.019, 7.492], [3.506, 0.895, 5.191], [0.924, 6.164, 6.865], [7.426, 4.479, 6.247], [9.435, 8.549, 8.564], [0.599, 2.085, 14.087], [8.716, 0.151, 9.825], [1.912, 10.171, 6.796], [0.801, 6.593, 8.434], [9.848, 1.529, 6.198], [2.269, 0.609, 12.29], [8.456, 6.779, 16.963], [3.828, 8.836, 5.63], [6.85, 9.205, 13.158], [4.62, 3.964, 6.303], [2.916, 3.507, 12.968], [4.69, 6.555, 9.442], [10.407, 7.534, 9.441], [3.237, 8.404, 8.149], [4.766, -0.092, 12.164], [7.409, 2.388, 9.661], [3.554, 8.01, 11.334], [3.55, 0.572, 11.303], [7.57, 10.186, 7.447], [9.623, 10.011, 12.956], [2.565, 8.672, 6.674], [1.546, 6.951, 12.757], [9.697, 3.078, 6.605], [6.214, 0.156, 12.817], [8.078, 7.054, 13.306], [4.947, 7.714, 10.524], [2.15, 1.126, 6.074], [9.974, 0.565, 7.511], [9.91, 5.659, 6.481], [6.497, 2.114, 6.834], [3.639, 5.381, 9.75], [7.138, 0.727, 6.264], [8.209, 1.428, 10.655], [8.919, 4.444, 6.953], [8.658, 4.427, 8.572], [4.135, 9.626, 8.777], [7.364, 4.006, 9.467], [5.366, 9.011, 9.639], [10.258, 3.405, 14.776], [6.092, 4.233, 8.449], [10.608, 9.798, 15.427], [2.488, 2.455, 6.97], [8.942, 10.105, 8.33], [6.124, 3.7, 6.906], [1.508, 7.546, 6.191], [8.492, 1.073, 5.419], [7.43, 4.686, 10.903], [9.439, 2.164, 11.421], [9.581, 6.642, 10.474], [3.309, 4.565, 8.435], [6.03, 0.002, 5.318], [0.724, 1.404, 5.341], [4.401, 4.613, 10.955], [4.152, 2.814, 22.043], [5.902, 3.931, 22.324], [0.655, 5.341, 21.842], [5.895, 5.302, 23.793], [2.503, 1.184, 19.282], [7.627, 5.015, 19.696], [7.751, 8.291, 19.733], [7.654, 1.348, 23.434], [7.652, 0.091, 21.852], [10.308, 4.592, 13.637], [2.4, 0.051, 23.806], [4.992, 2.782, 14.761], [7.649, 8.065, 22.034], [3.45, 3.036, 17.598], [5.042, 1.169, 19.059], [2.634, 6.573, 16.065], [2.753, 1.232, 17.156], [4.095, 2.82, 19.529], [10.675, 5.605, 19.693], [2.298, 4.787, 17.238], [4.14, 5.342, 21.842], [9.677, 2.786, 18.2], [9.405, 3.929, 22.327], [9.398, 5.304, 23.794], [9.427, 9.337, 20.217], [6.342, 6.591, 19.692], [9.407, 0.052, 23.804], [5.902, 0.052, 23.807], [5.899, 9.182, 22.334], [4.378, 6.126, 19.748], [4.149, 0.09, 21.85], [5.71, 4.067, 20.156], [0.654, 2.814, 22.045], [4.145, 6.593, 23.428], [2.402, 3.932, 22.33], [0.639, 10.477, 19.805], [0.653, 0.092, 21.846], [0.648, 8.066, 22.038], [5.906, 2.494, 23.853], [2.394, 7.745, 23.857], [9.401, 4.051, 20.185], [5.963, 9.211, 20.204], [3.446, 9.908, 17.454], [4.153, 1.345, 23.434], [4.186, 4.549, 15.272], [9.035, 6.696, 20.19], [6.596, 2.723, 15.955], [2.404, 2.494, 23.861], [5.9, 7.742, 23.856], [2.748, 4.24, 20.173], [7.724, 3.485, 18.312], [7.647, 6.595, 23.423], [9.418, 7.25, 15.799], [7.644, 5.34, 21.838], [4.155, 9.92, 19.496], [9.4, 9.182, 22.33], [0.654, 1.343, 23.434], [9.072, 5.692, 18.037], [9.411, 3.705, 16.183], [9.05, 8.821, 14.375], [7.656, 2.815, 22.04], [9.395, 7.744, 23.854], [10.958, 9.634, 17.922], [0.727, 4.076, 18.324], [2.398, 9.182, 22.331], [4.147, 8.065, 22.043], [2.31, 9.269, 20.227], [1.633, 6.413, 18.599], [2.398, 5.302, 23.804], [9.403, 2.495, 23.86], [0.826, 1.467, 16.922], [0.648, 6.596, 23.427], [8.962, 1.043, 17.031], [3.967, 7.855, 18.848], [1.994, 5.346, 13.99], [5.462, 3.281, 12.953], [3.357, 1.598, 15.146], [2.299, 5.903, 10.501], [4.258, 5.339, 17.988], [6.094, 0.98, 14.224], [7.64, 4.074, 16.558], [5.514, 7.14, 14.202], [2.294, 1.808, 13.608], [4.927, 6.33, 15.994], [7.886, 9.874, 15.445], [7.714, 1.185, 15.386], [2.162, 8.146, 17.522], [9.734, 1.277, 12.966], [1.298, 4.044, 15.6], [10.095, 1.557, 19.585], [7.114, 5.836, 16.442], [8.957, 5.514, 12.001]]}, "run_times": ["melt and quench of 2 cells with the learned potential PET-MAD, 64 runs (164 atoms): 2,019 to 6,539 s each on 4 vCPUs (AMD EPYC, Intel Xeon).", "r²SCAN relaxation, 128 runs (164 atoms): 152 to 1,283 s each on 16 vCPUs (AMD EPYC, Intel Xeon).", "HSE06 single point, 3 runs (164 atoms): 629 to 732 s each on 16 vCPUs (AMD EPYC)."]}